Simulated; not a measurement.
{"formula": "Cs2LiPdF6", "space_group": "C2/m", "property": "refractive index and optical absorption", "method": {"name": "r²SCAN by independent particles, moved to HSE06's gap, without excitons, local fields, phonons or spin–orbit coupling", "program": "dft", "known_error": "We have no test on magnets, and in our tests on 54 other crystals with direct gaps over 1.2 eV, it missed the refractive index measured below the gap by 3% on average."}, "notes": ["The onsets share the error of HSE06's gap. In our one test on a magnet of a 4d or 5d metal HSE06's gap was about 2 eV wider than the measured one, and in 44 magnetic insulators of 3d metals it missed by 0.7 eV on average.", "Coordinates of k are in the reciprocal axes of the conventional cell.", "The remaining notes are on the crystal's structure and ground state.", "r²SCAN can choose the wrong magnetic order, or give one to a crystal that really has none."], "caution": "Some of these results are doubtful; see the notes after them.", "structure": {"cell": {"a": 10.692, "b": 6.299, "c": 5.209, "beta": 90.61}, "sites": [["Cs", "4i", 0.3373, 0, 0.2335], ["Li", "2a", 0, 0, 0], ["Pd", "2c", 0, 0, 0.5], ["F", "4i", 0.1437, 0, 0.7282], ["F", "8j", 0.0755, 0.2152, 0.2407]], "relaxed_in": "r²SCAN", "starting_structure": "a calculated one from the Alexandria database"}, "values": {"refractive_index_at_long_wavelengths": 1.59, "electronic_permittivity": 2.54, "refractive_index_at_589_nm": 1.62, "refractive_index_at_589_nm_by_polarisation": {"along b": 1.59, "at 11° from a": 1.61, "at 11° from c": 1.65}, "birefringence_at_long_wavelengths": 0.057, "birefringence_at_589_nm": 0.061, "abbe_number": null, "onset_of_direct_absorption_at_1_per_μm_eV": 2.65, "onset_above_band_gap_eV": 0.09, "onset_of_direct_absorption_at_10_per_μm_eV": 5.83, "direct_absorption_at_589_nm_per_μm": 0, "efficiency_of_an_ideal_solar_cell_0.5_μm_thick_by_direct_absorption_percent": 1.7}, "ground_state": {"method": "r²SCAN", "program": "dft", "energy_above_hull_meV_per_atom": 47, "magnetic_order": "ferromagnetic", "kind_of_order_is_decided_in_this_method": false}, "notes_on_the_results": {"notes": ["Every transition is moved up by 1.69 eV, which makes the least direct gap 2.57 eV, as in HSE06. That is also its band gap, to within 0.02 eV.", "The transition across r²SCAN's least direct gap, at the zone-boundary point k = (1, 0, 0), is forbidden or nearly so: its Kane energy 2|p|²/m is under 0.01 eV. No transition at that point up to 3.0 eV higher has a mean Kane energy of 1 eV.", "Some polarisation reaches 1 per μm at 2.63 eV, and each has done so by 4.16 eV. But they don't all reach it at once until 5.61 eV.", "Up to 10 eV, the mean ε₂, smoothed by 0.1 eV, has peaks of 2.9 at 6.5 eV, 2.5 at 7.0 eV, 2.8 at 7.4 eV and 2.3 at 7.9 eV.", "The mean index rises by 0.0290 from 656 to 486 nm, for an Abbe number of 21.2, which doesn't count, since the crystal absorbs at or near those wavelengths.", "Sunlight (AM1.5G) offers 5.5 mA/cm² above the band gap of 2.56 eV, of which a film 500 nm thick on a mirror, with no reflection at its front, absorbs 0.9. With only the radiative loss of a perfect absorber with that gap, a film's efficiency would be 1.7%. That is as uncertain as the absorption near the edge.", "The shift exceeds the gap that it corrects, so the strength of the absorption near the edge is uncertain. Where that absorption is strong, the index is uncertain too, even at long wavelengths. In a magnet one shift for all transitions is crude, and those within an ion's own shell, which colour many such crystals, are missing.", "The remaining notes are on the crystal's structure and ground state.", "The crystal's relaxation began in space group P-3m1 with 10 atoms in the primitive cell, and didn't keep that symmetry.", "The magnetic order is undecided, since the lowest states are too close to rank with confidence.", "Without a U, the gap in r²SCAN of a compound with moments on an open d shell can be several times too narrow."]}, "run_times": {"this_property": ["HSE06 single point with band energies (10 atoms, 50 k-points, bands at 4 k-points, spin-polarised): 25 s on 16 vCPUs (Intel Xeon).", "r²SCAN single point with independent-particle optics (10 atoms, 216 k-points, 82 bands, k·p interpolation between the k-points, spin-polarised): 31 s on 16 vCPUs (Intel Xeon).", "r²SCAN single point with independent-particle optics (10 atoms, 216 k-points, 1 k-point for the optics, 20 empty bands, spin-polarised): 28 s on 16 vCPUs (Intel Xeon).", "Together these used 22 vCPU-minutes."]}}